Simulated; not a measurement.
{"formula": "RbSc5Te8", "space_group": "C2/m", "property": "infrared spectrum", "method": {"name": "r²SCAN+rVV10, from the harmonic vibrations at Γ and the Born charges, with the response to a field in r²SCAN", "program": "dft", "known_error": "In our tests of r²SCAN on 200 measured infrared and Raman lines of 41 crystals, half of the frequencies were within 1.6% and nine in ten within 7%, soft ones worst, but no intensity was compared with a measurement."}, "notes": ["By symmetry, the optical modes are 12Ag + 6Bg, seen in Raman spectra alone; and 7Au + 14Bu, seen in infrared spectra alone.", "Only a few kinds of bond are examined in naming a mode's motion, so it may also stretch others.", "The lines are at their harmonic, transverse frequencies. Stability away from Γ wasn't calculated. Intensities are areas, averaged over directions and for a mole of the formula as it's written. A relative one has the largest as 100, and is null where symmetry forbids the line. Brackets give the direction of the field that is absorbed. Only the main shares of the kinetic energy are given.", "The values leave out spin–orbit coupling.", "The remaining notes are on the crystal's structure and ground state.", "Without spin–orbit coupling, a narrow gap in r²SCAN+rVV10 of a compound of Sb, Te, Hg or Tl can be too wide as well as too narrow.", "With spin–orbit coupling a gap in r²SCAN+rVV10 is usually too narrow, so it needn't be nearer the real one than the gap without."], "structure": {"cell": {"a": 21.342, "b": 4.149, "c": 10.239, "beta": 104.3}, "sites": [["Rb", "2a", 0, 0, 0], ["Sc", "2d", 0, 0.5, 0.5], ["Sc", "4i", 0.1557, 0, 0.4766], ["Sc", "4i", 0.2052, 0, 0.845], ["Te", "4i", 0.0749, 0, 0.6659], ["Te", "4i", 0.2623, 0, 0.3415], ["Te", "4i", 0.3361, 0, 0.0015], ["Te", "4i", 0.4156, 0, 0.6865]], "relaxed_in": "r²SCAN+rVV10", "starting_structure": "a calculated one from the Materials Project"}, "values": {"infrared_active_lines": 21, "strongest_line_cm-1": 170, "its_intensity_km_per_mol": 1703, "total_intensity_km_per_mol": 6026, "highest_polar_longitudinal_frequency_cm-1": 274, "lines": [{"frequency_cm-1": 33, "symmetry": "Bu (⊥ b)", "relative_intensity": 2, "raman_active": false, "kinetic_energy": "Rb 90%"}, {"frequency_cm-1": 42, "symmetry": "Au (∥ b)", "relative_intensity": 0, "raman_active": false, "kinetic_energy": "Rb 92%"}, {"frequency_cm-1": 47, "symmetry": "Bu (⊥ b)", "relative_intensity": 0, "raman_active": false, "kinetic_energy": "Te 69%, Rb 17%"}, {"frequency_cm-1": 52, "symmetry": "Au (∥ b)", "relative_intensity": 0, "raman_active": false, "kinetic_energy": "Te 80%, Sc 19%"}, {"frequency_cm-1": 52, "symmetry": "Bu (⊥ b)", "relative_intensity": 3, "raman_active": false, "kinetic_energy": "Rb 75%, Te 21%"}, {"frequency_cm-1": 54, "symmetry": "Ag", "relative_intensity": null, "raman_active": true, "kinetic_energy": "Te 85%, Sc 15%"}, {"frequency_cm-1": 58, "symmetry": "Bg", "relative_intensity": null, "raman_active": true, "kinetic_energy": "Te 80%, Sc 20%"}, {"frequency_cm-1": 68, "symmetry": "Ag", "relative_intensity": null, "raman_active": true, "kinetic_energy": "Te 85%"}, {"frequency_cm-1": 71, "symmetry": "Au (∥ b)", "relative_intensity": 0, "raman_active": false, "kinetic_energy": "Te 85%"}, {"frequency_cm-1": 72, "symmetry": "Bg", "relative_intensity": null, "raman_active": true, "kinetic_energy": "Te 84%, Sc 16%"}, {"frequency_cm-1": 79, "symmetry": "Bu (⊥ b)", "relative_intensity": 1, "raman_active": false, "kinetic_energy": "Te 84%"}, {"frequency_cm-1": 85, "symmetry": "Ag", "relative_intensity": null, "raman_active": true, "kinetic_energy": "Te 90%"}, {"frequency_cm-1": 91, "symmetry": "Bu (⊥ b)", "relative_intensity": 0, "raman_active": false, "kinetic_energy": "Te 91%"}, {"frequency_cm-1": 92, "symmetry": "Ag", "relative_intensity": null, "raman_active": true, "kinetic_energy": "Te 98%"}, {"frequency_cm-1": 96, "symmetry": "Au (∥ b)", "relative_intensity": 3, "raman_active": false, "kinetic_energy": "Te 98%"}, {"frequency_cm-1": 97, "symmetry": "Bg", "relative_intensity": null, "raman_active": true, "kinetic_energy": "Te 100%"}, {"frequency_cm-1": 98, "symmetry": "Bu (⊥ b)", "relative_intensity": 0, "raman_active": false, "kinetic_energy": "Te 91%"}, {"frequency_cm-1": 99, "symmetry": "Bg", "relative_intensity": null, "raman_active": true, "kinetic_energy": "Te 100%"}, {"frequency_cm-1": 108, "symmetry": "Ag", "relative_intensity": null, "raman_active": true, "kinetic_energy": "Te 95%"}, {"frequency_cm-1": 113, "symmetry": "Ag", "relative_intensity": null, "raman_active": true, "kinetic_energy": "Te 96%"}, {"frequency_cm-1": 116, "symmetry": "Bu (⊥ b)", "relative_intensity": 0, "raman_active": false, "kinetic_energy": "Te 96%"}, {"frequency_cm-1": 125, "symmetry": "Bu (⊥ b)", "relative_intensity": 0, "raman_active": false, "kinetic_energy": "Te 98%"}, {"frequency_cm-1": 125, "symmetry": "Ag", "relative_intensity": null, "raman_active": true, "kinetic_energy": "Te 95%"}, {"frequency_cm-1": 138, "symmetry": "Ag", "relative_intensity": null, "raman_active": true, "kinetic_energy": "Te 97%"}, {"frequency_cm-1": 166, "symmetry": "Au (∥ b)", "relative_intensity": 20, "raman_active": false, "kinetic_energy": "Sc 81%, Te 19%", "motion": "stretches Sc–Te"}, {"frequency_cm-1": 166, "symmetry": "Bg", "relative_intensity": null, "raman_active": true, "kinetic_energy": "Sc 79%, Te 21%", "motion": "stretches Sc–Te"}, {"frequency_cm-1": 170, "symmetry": "Au (∥ b)", "relative_intensity": 100, "raman_active": false, "kinetic_energy": "Sc 80%, Te 20%", "motion": "stretches Sc–Te"}, {"frequency_cm-1": 172, "symmetry": "Bu (⊥ b)", "relative_intensity": 68, "raman_active": false, "kinetic_energy": "Sc 83%, Te 17%", "motion": "stretches Sc–Te"}, {"frequency_cm-1": 172, "symmetry": "Bg", "relative_intensity": null, "raman_active": true, "kinetic_energy": "Sc 85%, Te 15%", "motion": "stretches Sc–Te"}, {"frequency_cm-1": 184, "symmetry": "Bu (⊥ b)", "relative_intensity": 59, "raman_active": false, "kinetic_energy": "Sc 82%, Te 18%", "motion": "stretches Sc–Te"}, {"frequency_cm-1": 189, "symmetry": "Ag", "relative_intensity": null, "raman_active": true, "kinetic_energy": "Sc 77%, Te 23%", "motion": "stretches Sc–Te"}, {"frequency_cm-1": 190, "symmetry": "Au (∥ b)", "relative_intensity": 31, "raman_active": false, "kinetic_energy": "Sc 86%", "motion": "stretches Sc–Te"}, {"frequency_cm-1": 203, "symmetry": "Bu (⊥ b)", "relative_intensity": 45, "raman_active": false, "kinetic_energy": "Sc 83%, Te 17%", "motion": "stretches Sc–Te"}, {"frequency_cm-1": 210, "symmetry": "Ag", "relative_intensity": null, "raman_active": true, "kinetic_energy": "Sc 86%", "motion": "stretches Sc–Te"}, {"frequency_cm-1": 230, "symmetry": "Bu (⊥ b)", "relative_intensity": 14, "raman_active": false, "kinetic_energy": "Sc 85%", "motion": "stretches Sc–Te"}, {"frequency_cm-1": 239, "symmetry": "Ag", "relative_intensity": null, "raman_active": true, "kinetic_energy": "Sc 87%", "motion": "stretches Sc–Te"}, {"frequency_cm-1": 258, "symmetry": "Bu (⊥ b)", "relative_intensity": 4, "raman_active": false, "kinetic_energy": "Sc 89%", "motion": "stretches Sc–Te"}, {"frequency_cm-1": 260, "symmetry": "Ag", "relative_intensity": null, "raman_active": true, "kinetic_energy": "Sc 92%", "motion": "stretches Sc–Te"}, {"frequency_cm-1": 271, "symmetry": "Bu (⊥ b)", "relative_intensity": 3, "raman_active": false, "kinetic_energy": "Sc 89%", "motion": "stretches Sc–Te"}]}, "ground_state": {"method": "r²SCAN+rVV10", "program": "dft", "energy_above_hull_meV_per_atom": 0, "magnetic_order": "none"}, "notes_on_the_results": {"notes": ["The Born charges, as means over directions and each element's atoms, are 1.61 for Rb, 3.61 for Sc and −2.46 for Te. A line's dipole needn't follow from the mean Born charges, since their principal values run from 1.08 to 1.97 for Rb, from 1.60 to 4.96 for Sc and from −3.69 to −1.39 for Te."]}, "run_times": {"this_property": ["r²SCAN+rVV10 finite-difference Γ-point phonons with their ground state (14 atoms, 108 k-points): 9.5 min on 16 vCPUs (Intel Xeon).", "r²SCAN DFPT permittivity and Born charges with their ground state (14 atoms, 108 k-points, 192-point k-mesh for the density and further k-points of its own for the field's response): 4.5 min on 16 vCPUs (Intel Xeon).", "Together these used 3.7 vCPU-hours."]}}